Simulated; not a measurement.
{"formula": "Hf2TeS6", "space_group": "C2/m", "property": "effective masses", "method": {"name": "r²SCAN+rVV10 without spin–orbit coupling or phonons, as the bare bands' conductivity masses, averaged over each edge's carriers at 300 K", "program": "The DFT code and BoltzTraP2 26.3.1", "known_error": "In our tests against HSE06 with spin–orbit coupling, r²SCAN's mean masses were 8% off for the electrons of 12 semiconductors and 13% off for the holes of nine, which were mostly too light."}, "notes": ["A carrier's mass is the harmonic mean over directions.", "The distance to the next band is the least at one k-point, among the states within 0.1 eV of the edge.", "Values are capped at 50 mₑ. A heavier mass is only rough, and the interpolation's noise can make it far too light.", "Coordinates of k are in the reciprocal axes of the conventional cell.", "The remaining notes are on the crystal's structure and ground state.", "The gap in r²SCAN+rVV10 is typically 20 to 30% too narrow, by our tests."], "caution": "Some of these results are doubtful; see the notes after them.", "structure": {"cell": {"a": 16.123, "b": 3.676, "c": 7.354, "beta": 102.36}, "sites": [["Hf", "4i", 0.3307, 0, 0.6625], ["Te", "2a", 0, 0, 0], ["S", "4i", 0.1673, 0, 0.0951], ["S", "4i", 0.1698, 0, 0.5785], ["S", "4i", 0.4932, 0, 0.7389]], "relaxed_in": "r²SCAN+rVV10", "starting_structure": "a calculated one from the Alexandria database"}, "values": {"electron_mass_mₑ": 0.58, "electron_masses_by_direction_mₑ": {"along b": 0.27, "along c": 0.69, "normal to the bc plane": "over 50"}, "electron_mass_within_layers_mₑ": 0.48, "electron_density_of_states_mass_mₑ": 1.6, "effective_density_of_conduction_states_at_300_K_per_cm3": 5e+19, "conduction_bottom_at": "near k = (0.7, 0, 0)", "distance_to_the_next_conduction_band_eV": 0.46, "hole_mass_mₑ": 1.2, "hole_masses_by_direction_mₑ": {"at 13° from the normal to the ab plane": 0.74, "along b": 1.2, "at 13° from a": 3.7}, "hole_mass_within_layers_mₑ": 1.0, "hole_density_of_states_mass_mₑ": 2.4, "effective_density_of_valence_states_at_300_K_per_cm3": 9.4e+19, "valence_top_at": "near k = (0.11, 0.09, −0.5)", "distance_to_the_next_valence_band_eV": 0.43}, "ground_state": {"method": "r²SCAN+rVV10", "program": "dft", "energy_above_hull_meV_per_atom": 71, "magnetic_order": "none"}, "notes_on_the_results": {"notes": ["Electrons, whose edge lies at a point near k = (0.7, 0, 0): 0.27 mₑ along b, 0.69 along c and 100 normal to the bc plane, with a harmonic mean of 0.58. Within the layers the mass runs from 0.27 mₑ along b to 2.03 at 22° from [101], with a harmonic mean of 0.48. Their density-of-states mass, with all bands and valleys, is 1.58 mₑ. At the edge's own wavevector, the next band lies 0.58 eV higher. Among the states within 0.1 eV of the edge, that vertical distance falls to about 0.46 eV.", "HSE06 puts the conduction bottom at zone-boundary point k = (1, 0, 0), so the electrons' masses may differ from these.", "HSE06 puts the valence top near k = (0, 0.1, 0.5), so the holes' masses may differ from these."]}, "run_times": {"this_property": ["r²SCAN+rVV10 single point with band energies, 5 runs (9 atoms, 36 k-points): from 7 s (bands at 80 k-points) to 12 s (bands at 320 k-points) on 16 vCPUs (AMD EPYC), summing to 50 s.", "r²SCAN+rVV10 single point with band energies (9 atoms, 36 k-points, bands at 2 k-points): 9 s on 4 vCPUs (AMD EPYC).", "BoltzTraP2, band interpolation and Boltzmann transport (9 atoms, 4 bands, 592 irreducible k-points): 8 s on 4 vCPUs (AMD EPYC).", "Together these used 14 vCPU-minutes."]}}